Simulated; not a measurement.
{"series": "Core levels of the products of the adsorption of Hacac on Si₀.₅Ge₀.₅(100)", "what_changes": "how the surface is ended", "about": "These values are gathered from the members' own records, and the series may have further members that aren't given here. A pair of members is compared in the methods that have both. The methods disagree on it if two put it in opposite orders, each by more than any stated margin, and it's otherwise too close to tell if one is within that margin. Signs are counted likewise. A percentage is null where the mean size is within the margin. Agreement between methods doesn't show that they're right.", "quantities": [{"quantity": "O 1s binding energy from the clean face's vacuum level, in eV", "methods_and_checks": ["Plane-wave PAW DFT in VASP 6.6.1, as the difference of total energies with and without a core hole, corrected on a surface for the hole's periodic images. Each functional takes the same structure, which r²SCAN+rVV10 in our DFT code relaxed, mostly from a learned potential's proposal. Each element's binding energies are tied to one measured line, so the functionals' agreement on their size shows little, and it's their changes between members that test them. The runs have a frozen core, and on our test molecules r²SCAN's 2p shifts of Al, Si, P and S were on average 6 to 7% larger than all-electron PySCF's, by up to 0.6 eV, and some metals' were off by as large a share or more. A small shift whose initial- and final-state parts nearly cancel can be off by a larger one. A member with unlike atoms of an element gives the sort that its note names. Unless the quantity names an element, that atom can be of another element from one member to the next, as the one that binds comes first. Outside metals each face has its own zero, its vacuum level, so a change of binding energy between faces includes that of their potentials, and spectra wouldn't show it as it stands. Members can differ in their site and coverage, and their own records have the known errors."], "members": [{"member": "Si₀.₅Ge₀.₅(100)-(2×1), with one H on each dimer atom", "note": "1s of O in C5H9O2, bonded to C, and to Si of the surface", "r²SCAN": 536.32, "HSE06": 536.27, "PBEsol": 536.41}, {"member": "Si₀.₅Ge₀.₅(100), with OH on each dimer's Si and H on its Ge, on alternate sides of the row", "note": "1s of O in C5H8O2, bonded to C, and to Si of the surface", "r²SCAN": 536.28, "HSE06": 536.22, "PBEsol": 536.36}], "agreement": {"margin": 0.1, "all methods": {"on_each_member's_sign": {"agree": 2, "disagree": 0}, "on_each_pair's_order": {"agree": 0, "disagree": 0, "too_close_to_tell": 1}}, "HSE06 against r²SCAN": {"on_each_member's_sign": {"agree": 2, "disagree": 0}, "on_each_pair's_order": {"agree": 0, "disagree": 0, "too_close_to_tell": 1}, "mean_difference": -0.055, "mean_absolute_difference_as_percent_of_the_mean_size": 0.0, "mean_absolute_difference_in_changes_between_members_as_percent_of_their_mean_size": null}, "PBEsol against r²SCAN": {"on_each_member's_sign": {"agree": 2, "disagree": 0}, "on_each_pair's_order": {"agree": 0, "disagree": 0, "too_close_to_tell": 1}, "mean_difference": 0.085, "mean_absolute_difference_as_percent_of_the_mean_size": 0.0, "mean_absolute_difference_in_changes_between_members_as_percent_of_their_mean_size": null}}}, {"quantity": "shift from free Hacac's O bonded to C, in eV", "methods_and_checks": ["Plane-wave PAW DFT in VASP 6.6.1, as the difference of total energies with and without a core hole, corrected on a surface for the hole's periodic images. Each functional takes the same structure, which r²SCAN+rVV10 in our DFT code relaxed, mostly from a learned potential's proposal. Each element's binding energies are tied to one measured line, so the functionals' agreement on their size shows little, and it's their changes between members that test them. The runs have a frozen core, and on our test molecules r²SCAN's 2p shifts of Al, Si, P and S were on average 6 to 7% larger than all-electron PySCF's, by up to 0.6 eV, and some metals' were off by as large a share or more. A small shift whose initial- and final-state parts nearly cancel can be off by a larger one. A member with unlike atoms of an element gives the sort that its note names. Unless the quantity names an element, that atom can be of another element from one member to the next, as the one that binds comes first. Outside metals each face has its own zero, its vacuum level, so a change of binding energy between faces includes that of their potentials, and spectra wouldn't show it as it stands. Members can differ in their site and coverage, and their own records have the known errors."], "members": [{"member": "Si₀.₅Ge₀.₅(100)-(2×1), with one H on each dimer atom", "note": "1s of O in C5H9O2, bonded to C, and to Si of the surface; counted from free Hacac's O bonded to C", "HSE06": -0.92, "PBEsol": -0.92}, {"member": "Si₀.₅Ge₀.₅(100), with OH on each dimer's Si and H on its Ge, on alternate sides of the row", "note": "1s of O in C5H8O2, bonded to C, and to Si of the surface; counted from free Hacac's O bonded to C", "HSE06": -0.96, "PBEsol": -0.97}]}, {"quantity": "C 1s binding energy from the clean face's vacuum level, in eV", "methods_and_checks": ["Plane-wave PAW DFT in VASP 6.6.1, as the difference of total energies with and without a core hole, corrected on a surface for the hole's periodic images. Each functional takes the same structure, which r²SCAN+rVV10 in our DFT code relaxed, mostly from a learned potential's proposal. Each element's binding energies are tied to one measured line, so the functionals' agreement on their size shows little, and it's their changes between members that test them. The runs have a frozen core, and on our test molecules r²SCAN's 2p shifts of Al, Si, P and S were on average 6 to 7% larger than all-electron PySCF's, by up to 0.6 eV, and some metals' were off by as large a share or more. A small shift whose initial- and final-state parts nearly cancel can be off by a larger one. A member with unlike atoms of an element gives the sort that its note names. Unless the quantity names an element, that atom can be of another element from one member to the next, as the one that binds comes first. Outside metals each face has its own zero, its vacuum level, so a change of binding energy between faces includes that of their potentials, and spectra wouldn't show it as it stands. Members can differ in their site and coverage, and their own records have the known errors."], "members": [{"member": "Si₀.₅Ge₀.₅(100)-(2×1), with one H on each dimer atom", "note": "1s of C in C5H9O2, bonded to H, O and 2 C", "r²SCAN": 290.95, "HSE06": 291.01, "PBEsol": 290.92}, {"member": "Si₀.₅Ge₀.₅(100), with OH on each dimer's Si and H on its Ge, on alternate sides of the row", "note": "1s of C in C5H8O2, bonded to O and 2 C, and to Ge of the surface", "r²SCAN": 290.46, "HSE06": 290.56, "PBEsol": 290.54}], "agreement": {"margin": 0.1, "all methods": {"on_each_member's_sign": {"agree": 2, "disagree": 0}, "on_each_pair's_order": {"agree": 1, "disagree": 0}}, "HSE06 against r²SCAN": {"on_each_member's_sign": {"agree": 2, "disagree": 0}, "on_each_pair's_order": {"agree": 1, "disagree": 0}, "mean_difference": 0.08, "mean_absolute_difference_as_percent_of_the_mean_size": 0.0, "mean_absolute_difference_in_changes_between_members_as_percent_of_their_mean_size": 8.2}, "PBEsol against r²SCAN": {"on_each_member's_sign": {"agree": 2, "disagree": 0}, "on_each_pair's_order": {"agree": 1, "disagree": 0}, "mean_difference": 0.025, "mean_absolute_difference_as_percent_of_the_mean_size": 0.0, "mean_absolute_difference_in_changes_between_members_as_percent_of_their_mean_size": 22.4}}}, {"quantity": "shift from free Hacac's C bonded to O and 2 C, in eV", "methods_and_checks": ["Plane-wave PAW DFT in VASP 6.6.1, as the difference of total energies with and without a core hole, corrected on a surface for the hole's periodic images. Each functional takes the same structure, which r²SCAN+rVV10 in our DFT code relaxed, mostly from a learned potential's proposal. Each element's binding energies are tied to one measured line, so the functionals' agreement on their size shows little, and it's their changes between members that test them. The runs have a frozen core, and on our test molecules r²SCAN's 2p shifts of Al, Si, P and S were on average 6 to 7% larger than all-electron PySCF's, by up to 0.6 eV, and some metals' were off by as large a share or more. A small shift whose initial- and final-state parts nearly cancel can be off by a larger one. A member with unlike atoms of an element gives the sort that its note names. Unless the quantity names an element, that atom can be of another element from one member to the next, as the one that binds comes first. Outside metals each face has its own zero, its vacuum level, so a change of binding energy between faces includes that of their potentials, and spectra wouldn't show it as it stands. Members can differ in their site and coverage, and their own records have the known errors."], "members": [{"member": "Si₀.₅Ge₀.₅(100)-(2×1), with one H on each dimer atom", "note": "1s of C in C5H9O2, bonded to H, O and 2 C; counted from free Hacac's C bonded to O and 2 C (the one at 292.87 eV in r²SCAN, 1.25, 1.43 and 1.50 Å from its heavy neighbours)", "r²SCAN": -1.91, "HSE06": -2.07, "PBEsol": -1.92}, {"member": "Si₀.₅Ge₀.₅(100), with OH on each dimer's Si and H on its Ge, on alternate sides of the row", "note": "1s of C in C5H8O2, bonded to O and 2 C, and to Ge of the surface; counted from free Hacac's C bonded to O and 2 C (the one at 292.87 eV in r²SCAN, 1.25, 1.43 and 1.50 Å from its heavy neighbours)", "r²SCAN": -2.4, "HSE06": -2.52, "PBEsol": -2.31}], "agreement": {"margin": 0.1, "all methods": {"on_each_member's_sign": {"agree": 2, "disagree": 0}, "on_each_pair's_order": {"agree": 1, "disagree": 0}}, "HSE06 against r²SCAN": {"on_each_member's_sign": {"agree": 2, "disagree": 0}, "on_each_pair's_order": {"agree": 1, "disagree": 0}, "mean_difference": -0.14, "mean_absolute_difference_as_percent_of_the_mean_size": 6.5, "mean_absolute_difference_in_changes_between_members_as_percent_of_their_mean_size": 8.2}, "PBEsol against r²SCAN": {"on_each_member's_sign": {"agree": 2, "disagree": 0}, "on_each_pair's_order": {"agree": 1, "disagree": 0}, "mean_difference": 0.04, "mean_absolute_difference_as_percent_of_the_mean_size": 2.3, "mean_absolute_difference_in_changes_between_members_as_percent_of_their_mean_size": 20.4}}}, {"quantity": "shift from free Hacac's O bonded to H and C, in eV", "methods_and_checks": ["Plane-wave PAW DFT in VASP 6.6.1, as the difference of total energies with and without a core hole, corrected on a surface for the hole's periodic images. Each functional takes the same structure, which r²SCAN+rVV10 in our DFT code relaxed, mostly from a learned potential's proposal. Each element's binding energies are tied to one measured line, so the functionals' agreement on their size shows little, and it's their changes between members that test them. The runs have a frozen core, and on our test molecules r²SCAN's 2p shifts of Al, Si, P and S were on average 6 to 7% larger than all-electron PySCF's, by up to 0.6 eV, and some metals' were off by as large a share or more. A small shift whose initial- and final-state parts nearly cancel can be off by a larger one. A member with unlike atoms of an element gives the sort that its note names. Unless the quantity names an element, that atom can be of another element from one member to the next, as the one that binds comes first. Outside metals each face has its own zero, its vacuum level, so a change of binding energy between faces includes that of their potentials, and spectra wouldn't show it as it stands. Members can differ in their site and coverage, and their own records have the known errors."], "members": [{"member": "Si₀.₅Ge₀.₅(100)-(2×1), with one H on each dimer atom", "note": "1s of O in C5H9O2, bonded to H and C; counted from free Hacac's O bonded to H and C", "r²SCAN": -1.31, "HSE06": -1.34, "PBEsol": -1.37}, {"member": "Si₀.₅Ge₀.₅(100), with OH on each dimer's Si and H on its Ge, on alternate sides of the row", "note": "1s of O in C5H8O2, bonded to H and C; counted from free Hacac's O bonded to H and C", "r²SCAN": -1.35, "HSE06": -1.36, "PBEsol": -1.38}], "agreement": {"margin": 0.1, "all methods": {"on_each_member's_sign": {"agree": 2, "disagree": 0}, "on_each_pair's_order": {"agree": 0, "disagree": 0, "too_close_to_tell": 1}}, "HSE06 against r²SCAN": {"on_each_member's_sign": {"agree": 2, "disagree": 0}, "on_each_pair's_order": {"agree": 0, "disagree": 0, "too_close_to_tell": 1}, "mean_difference": -0.02, "mean_absolute_difference_as_percent_of_the_mean_size": 1.5, "mean_absolute_difference_in_changes_between_members_as_percent_of_their_mean_size": null}, "PBEsol against r²SCAN": {"on_each_member's_sign": {"agree": 2, "disagree": 0}, "on_each_pair's_order": {"agree": 0, "disagree": 0, "too_close_to_tell": 1}, "mean_difference": -0.045, "mean_absolute_difference_as_percent_of_the_mean_size": 3.4, "mean_absolute_difference_in_changes_between_members_as_percent_of_their_mean_size": null}}}, {"quantity": "shift from free Hacac's C bonded to H and 2 C, in eV", "methods_and_checks": ["Plane-wave PAW DFT in VASP 6.6.1, as the difference of total energies with and without a core hole, corrected on a surface for the hole's periodic images. Each functional takes the same structure, which r²SCAN+rVV10 in our DFT code relaxed, mostly from a learned potential's proposal. Each element's binding energies are tied to one measured line, so the functionals' agreement on their size shows little, and it's their changes between members that test them. The runs have a frozen core, and on our test molecules r²SCAN's 2p shifts of Al, Si, P and S were on average 6 to 7% larger than all-electron PySCF's, by up to 0.6 eV, and some metals' were off by as large a share or more. A small shift whose initial- and final-state parts nearly cancel can be off by a larger one. A member with unlike atoms of an element gives the sort that its note names. Unless the quantity names an element, that atom can be of another element from one member to the next, as the one that binds comes first. Outside metals each face has its own zero, its vacuum level, so a change of binding energy between faces includes that of their potentials, and spectra wouldn't show it as it stands. Members can differ in their site and coverage, and their own records have the known errors."], "members": [{"member": "Si₀.₅Ge₀.₅(100)-(2×1), with one H on each dimer atom", "note": "1s of C in C5H9O2, bonded to H and 2 C; counted from free Hacac's C bonded to H and 2 C", "r²SCAN": -1.8, "HSE06": -1.79, "PBEsol": -1.83}, {"member": "Si₀.₅Ge₀.₅(100), with OH on each dimer's Si and H on its Ge, on alternate sides of the row", "note": "1s of C in C5H8O2, bonded to H and 2 C; counted from free Hacac's C bonded to H and 2 C", "r²SCAN": -1.61, "HSE06": -1.58, "PBEsol": -1.62}], "agreement": {"margin": 0.1, "all methods": {"on_each_member's_sign": {"agree": 2, "disagree": 0}, "on_each_pair's_order": {"agree": 1, "disagree": 0}}, "HSE06 against r²SCAN": {"on_each_member's_sign": {"agree": 2, "disagree": 0}, "on_each_pair's_order": {"agree": 1, "disagree": 0}, "mean_difference": 0.02, "mean_absolute_difference_as_percent_of_the_mean_size": 1.2, "mean_absolute_difference_in_changes_between_members_as_percent_of_their_mean_size": 10.5}, "PBEsol against r²SCAN": {"on_each_member's_sign": {"agree": 2, "disagree": 0}, "on_each_pair's_order": {"agree": 1, "disagree": 0}, "mean_difference": -0.02, "mean_absolute_difference_as_percent_of_the_mean_size": 1.2, "mean_absolute_difference_in_changes_between_members_as_percent_of_their_mean_size": 10.5}}}, {"quantity": "shift from free Hacac's C bonded to 3 H and C, in eV", "methods_and_checks": ["Plane-wave PAW DFT in VASP 6.6.1, as the difference of total energies with and without a core hole, corrected on a surface for the hole's periodic images. Each functional takes the same structure, which r²SCAN+rVV10 in our DFT code relaxed, mostly from a learned potential's proposal. Each element's binding energies are tied to one measured line, so the functionals' agreement on their size shows little, and it's their changes between members that test them. The runs have a frozen core, and on our test molecules r²SCAN's 2p shifts of Al, Si, P and S were on average 6 to 7% larger than all-electron PySCF's, by up to 0.6 eV, and some metals' were off by as large a share or more. A small shift whose initial- and final-state parts nearly cancel can be off by a larger one. A member with unlike atoms of an element gives the sort that its note names. Unless the quantity names an element, that atom can be of another element from one member to the next, as the one that binds comes first. Outside metals each face has its own zero, its vacuum level, so a change of binding energy between faces includes that of their potentials, and spectra wouldn't show it as it stands. Members can differ in their site and coverage, and their own records have the known errors."], "members": [{"member": "Si₀.₅Ge₀.₅(100)-(2×1), with one H on each dimer atom", "note": "1s of C in C5H9O2, bonded to 3 H and C; counted from free Hacac's C bonded to 3 H and C (the one at 290.88 eV in r²SCAN, 1.50 Å from its heavy neighbour). Of its like atoms that share a line, only the one with the hole gives the shift. They differ in the gas, so a step to another member can include a change of atom.", "r²SCAN": -1.64, "HSE06": -1.71, "PBEsol": -1.66}, {"member": "Si₀.₅Ge₀.₅(100), with OH on each dimer's Si and H on its Ge, on alternate sides of the row", "note": "1s of C in C5H8O2, bonded to 3 H and C; counted from free Hacac's C bonded to 3 H and C (the one at 290.88 eV in r²SCAN, 1.50 Å from its heavy neighbour). Of its like atoms that share a line, only the one with the hole gives the shift. They differ in the gas, so a step to another member can include a change of atom.", "r²SCAN": -2.02, "HSE06": -2.07, "PBEsol": -2.04}], "agreement": {"margin": 0.1, "all methods": {"on_each_member's_sign": {"agree": 2, "disagree": 0}, "on_each_pair's_order": {"agree": 1, "disagree": 0}}, "HSE06 against r²SCAN": {"on_each_member's_sign": {"agree": 2, "disagree": 0}, "on_each_pair's_order": {"agree": 1, "disagree": 0}, "mean_difference": -0.06, "mean_absolute_difference_as_percent_of_the_mean_size": 3.3, "mean_absolute_difference_in_changes_between_members_as_percent_of_their_mean_size": 5.3}, "PBEsol against r²SCAN": {"on_each_member's_sign": {"agree": 2, "disagree": 0}, "on_each_pair's_order": {"agree": 1, "disagree": 0}, "mean_difference": -0.02, "mean_absolute_difference_as_percent_of_the_mean_size": 1.1, "mean_absolute_difference_in_changes_between_members_as_percent_of_their_mean_size": 0.0}}}, {"quantity": "shift from the substrate's own line, of a surface atom that the species has changed, in eV", "methods_and_checks": ["Plane-wave PAW DFT in VASP 6.6.1, as the difference of total energies with and without a core hole, corrected on a surface for the hole's periodic images. Each functional takes the same structure, which r²SCAN+rVV10 in our DFT code relaxed, mostly from a learned potential's proposal. Each element's binding energies are tied to one measured line, so the functionals' agreement on their size shows little, and it's their changes between members that test them. The runs have a frozen core, and on our test molecules r²SCAN's 2p shifts of Al, Si, P and S were on average 6 to 7% larger than all-electron PySCF's, by up to 0.6 eV, and some metals' were off by as large a share or more. A small shift whose initial- and final-state parts nearly cancel can be off by a larger one. A member with unlike atoms of an element gives the sort that its note names. Unless the quantity names an element, that atom can be of another element from one member to the next, as the one that binds comes first. Outside metals each face has its own zero, its vacuum level, so a change of binding energy between faces includes that of their potentials, and spectra wouldn't show it as it stands. Members can differ in their site and coverage, and their own records have the known errors."], "members": [{"member": "Si₀.₅Ge₀.₅(100)-(2×1), with one H on each dimer atom", "note": "2p3/2 of surface Si bonded to Si and 2 Ge, and to O of the species", "r²SCAN": 0.84, "HSE06": 0.85, "PBEsol": 0.75}, {"member": "Si₀.₅Ge₀.₅(100), with OH on each dimer's Si and H on its Ge, on alternate sides of the row", "note": "2p3/2 of surface Si bonded to O, Si and Ge, and to O of the species", "r²SCAN": 1.73, "HSE06": 1.71, "PBEsol": 1.54}], "agreement": {"margin": 0.1, "all methods": {"on_each_member's_sign": {"agree": 2, "disagree": 0}, "on_each_pair's_order": {"agree": 1, "disagree": 0}}, "HSE06 against r²SCAN": {"on_each_member's_sign": {"agree": 2, "disagree": 0}, "on_each_pair's_order": {"agree": 1, "disagree": 0}, "mean_difference": -0.005, "mean_absolute_difference_as_percent_of_the_mean_size": 1.2, "mean_absolute_difference_in_changes_between_members_as_percent_of_their_mean_size": 3.4}, "PBEsol against r²SCAN": {"on_each_member's_sign": {"agree": 2, "disagree": 0}, "on_each_pair's_order": {"agree": 1, "disagree": 0}, "mean_difference": -0.14, "mean_absolute_difference_as_percent_of_the_mean_size": 10.9, "mean_absolute_difference_in_changes_between_members_as_percent_of_their_mean_size": 11.2}}}]}